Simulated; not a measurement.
{"formula": "PbGaO(BO3)", "space_group": "Pnma", "property": "elastic stiffness", "method": {"name": "r²SCAN, from the stresses under strains of about 1% with the atoms relaxed, at 0 K", "program": "dft", "known_error": "In our tests of r²SCAN on semiconductors and insulators without moments, the bulk modulus was typically 6% from the measured one (167 crystals), and the shear modulus 4%, mostly too high (57)."}, "notes": ["The constants are the independent ones, in Voigt's notation, with x along a and y in the plane of a and b.", "The first three moduli are a polycrystal's, as Hill's means of Reuss's and Voigt's bounds, and they give the sound speeds and the Debye temperature. The hydrostatic bulk modulus is a single crystal's, in the limit of zero pressure. The minimum conductivity is Cahill's estimate of what vibrations alone would carry in the same solid fully disordered, at high temperature, and isn't the crystal's.", "An elastically stable crystal can still have unstable vibrations.", "The values leave out spin–orbit coupling.", "The remaining notes are on the crystal's structure and ground state.", "The gap in r²SCAN is typically 20 to 30% too narrow, by our tests.", "With spin–orbit coupling a gap in r²SCAN is usually too narrow, so it needn't be nearer the real one than the gap without."], "caution": "Some of these results are doubtful; see the notes after them.", "structure": {"cell": {"a": 7.093, "b": 5.902, "c": 8.223}, "sites": [["Pb", "4c", 0.0692, 0.25, 0.3599], ["Ga", "4a", 0, 0, 0], ["B", "4c", 0.2761, 0.25, 0.7634], ["O", "4c", 0.1748, 0.25, 0.9063], ["O", "4c", 0.4004, 0.25, 0.3845], ["O", "8d", 0.1716, 0.5474, 0.1924]], "relaxed_in": "r²SCAN", "starting_structure": "a measured one from the Crystallography Open Database"}, "values": {"bulk_modulus_GPa": 78.0, "shear_modulus_GPa": 40.9, "young_modulus_GPa": 104, "poisson_ratio": 0.28, "elastically_stable": true, "elastic_constants_GPa": {"C11": 71.2, "C12": 41.6, "C13": 73.4, "C22": 226, "C23": 77.9, "C33": 126, "C44": 69.5, "C55": 63.7, "C66": 49.9}, "density_g_per_cm3": 6.79, "hydrostatic_bulk_modulus_GPa": 66.1, "bulk_modulus_bounds_GPa": [66.1, 89.9], "shear_modulus_bounds_GPa": [29.8, 52.0], "universal_anisotropy_index": 4.1, "bulk_over_shear_modulus": 1.91, "young_moduli_along_x_y_z_GPa": [28.2, 177, 43.8], "linear_compressibilities_along_x_y_z_per_TPa": [15.0, 2.47, -2.35], "longitudinal_sound_speed_km_per_s": 4.42, "transverse_sound_speed_km_per_s": 2.45, "mean_sound_speed_km_per_s": 2.73, "debye_temperature_K": 353, "minimum_lattice_thermal_conductivity_W_per_m_K": 0.97}, "ground_state": {"method": "r²SCAN", "program": "dft", "energy_above_hull_meV_per_atom": 0, "magnetic_order": "none"}, "notes_on_the_results": {"notes": ["The crystal is so anisotropic that its polycrystal's moduli are only a rough guide."]}, "run_times": {"this_property": ["r²SCAN relaxation in a fixed cell for the elastic constants, 4 runs (28 atoms, 60 k-points, 5 steps): 14 to 39 s each on 16 vCPUs, summing to 97 s.", "r²SCAN relaxation in a fixed cell for the elastic constants, 2 runs (28 atoms, 60 k-points, 5 steps): 4 s each on one H100 GPU.", "r²SCAN relaxation in a fixed cell for the elastic constants (28 atoms, 60 k-points, 3 steps): 30 s on 4 vCPUs (AMD EPYC 9R14).", "Together these used 28 vCPU-minutes and 8 s of an H100."]}}